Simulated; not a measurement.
{"formula": "Ba3Ho2P4S16", "space_group": "Pbcn", "property": "relaxed structure and ground state", "method": {"name": "r²SCAN+rVV10", "program": "our DFT code", "in_general": "The crystal is relaxed with density functional theory in our DFT code, a plane-wave PAW code, using r²SCAN+rVV10, with spin. That is r²SCAN, a meta-GGA functional, with the nonlocal rVV10 term for dispersion forces. DFT starts from a learned potential's guess (PET-MAD or PET-OMat) where that lies near the starting structure, and from the starting structure too where the guess goes far. A few collinear magnetic orders are tried wherever a moment survives, and the relaxation keeps the starting symmetry unless such an order lowers it. All this is at 0 K, for perfectly ordered crystals, without zero-point energy, spin–orbit coupling or a Hubbard U.", "caveats": ["Holding 4f in the core leaves false steps in formation energy. Beyond La's own error against measurement, our sesquioxides in plain r²SCAN are bound too weakly by 0.4 eV for each Pr, 0.25 for Nd and 0.1 for Sm, and too strongly by up to 0.1 for Tb to Er and 0.2 for Tm.", "The steps are smaller in alloys. The energy above competing phases mostly cancels these steps. A frozen 4f shell overstates the lanthanides' contraction. In our r²SCAN tests against measured cells, insulators' volumes were typically 2% too large with Pr or Nd and 1 to 2% too small with Dy to Tm, against 0.5% too large with Y, La or Lu.", "Our PAW files hold the 4f electrons of Ho in the core, as those of a trivalent ion, so its 4f moments and levels are left out unless a method treats that shell by name."]}, "notes": ["Ho is calculated as trivalent, with its 4f electrons held in the core, so their moment and levels are left out. Its PAW file is pslibrary's, regenerated by Quantum ESPRESSO 7.5's atomic code with an added f projector that was set by agreement with VASP.", "Holding 4f in the core leaves false steps in formation energy. Beyond La's own error against measurement, our sesquioxides in plain r²SCAN are bound too weakly by 0.4 eV for each Pr, 0.25 for Nd and 0.1 for Sm, and too strongly by up to 0.1 for Tb to Er and 0.2 for Tm. Gd's and Lu's, with 4f in the valence, are 0.15 and 0.2 too weak on that scale. The steps are smaller in alloys. The energy above competing phases mostly cancels these steps. A frozen 4f shell overstates the lanthanides' contraction. In our r²SCAN tests against measured cells, insulators' volumes were typically 2% too large with Pr or Nd and 1 to 2% too small with Dy to Tm, against 0.5% too large with Y, La or Lu."], "values": {"volume_Å3_per_atom": 24.55, "density_g_per_cm3": 3.73, "band_gap_eV": 2.68, "least_direct_gap_eV": 2.69, "magnetic_order_without_4f_moments": "none"}, "structure": {"cell": {"a": 19.078, "b": 10.231, "c": 12.578}, "sites": [["Ba", "4c", 0, 0.1189, 0.25], ["Ba", "8d", 0.2277, 0.2132, 0.6127], ["Ho", "8d", 0.0736, 0.3712, 0.8877], ["P", "8d", 0.1028, 0.4952, 0.1399], ["P", "8d", 0.1309, 0.0602, 0.9526], ["S", "8d", 0.0156, 0.3874, 0.099], ["S", "8d", 0.0313, 0.1189, 0.9155], ["S", "8d", 0.0686, 0.3186, 0.6698], ["S", "8d", 0.1465, 0.0678, 0.115], ["S", "8d", 0.1499, 0.1199, 0.3953], ["S", "8d", 0.1524, 0.4337, 0.2708], ["S", "8d", 0.1684, 0.4954, 0.5136], ["S", "8d", 0.1923, 0.2069, 0.8868]], "relaxed_in": "r²SCAN+rVV10", "starting_structure": "a measured one from the Crystallography Open Database", "before_relaxation": {"space_group": "Pbcn", "cell": {"a": 19.088, "b": 10.248, "c": 12.565}, "sites": [["Ba", "4c", 0, 0.1194, 0.25], ["Ba", "8d", 0.2275, 0.2105, 0.6114], ["Ho", "8d", 0.0733, 0.372, 0.8869], ["P", "8d", 0.1023, 0.4949, 0.1396], ["P", "8d", 0.131, 0.0621, 0.9515], ["S", "8d", 0.0157, 0.3869, 0.0988], ["S", "8d", 0.0315, 0.1194, 0.9145], ["S", "8d", 0.0691, 0.3194, 0.6691], ["S", "8d", 0.1469, 0.0697, 0.113], ["S", "8d", 0.1502, 0.1173, 0.3942], ["S", "8d", 0.1522, 0.4328, 0.2698], ["S", "8d", 0.1677, 0.494, 0.5137], ["S", "8d", 0.1921, 0.2078, 0.8853]]}}, "measured": ["The calculation began from the structure of COD 4000673 (Klawitter et al., Chemistry of Materials, 2005, doi:10.1021/cm051860n)."], "notes_on_the_results": {"notes": ["Relaxed Ba₃Ho₂P₄S₁₆: space group Pbcn, 100 atoms in the primitive cell, 24.55 Å³ per atom, 3.73 g/cm³", "Neighbours: Ba1 has 8 S at 3.26 to 3.39 Å [distorted BaS₈ cube]. Ba2 has 9 S at 3.23 to 3.51 Å. Ho has 8 S at 2.73 to 3.00 Å. P1 and P2 have 4 S at 2.00 to 2.08 Å. S1 and S3 have 1 P at 2.05 to 2.06 Å, 2 Ho at 2.79 to 3.00 Å and 1 Ba at 3.30 to 3.35 Å. S2 and S6 have 1 P at 2.00 to 2.05 Å, 1 Ho at 2.73 to 2.90 Å and 1 Ba at 3.26 to 3.38 Å. S4 has 1 P at 2.07 Å and 3 Ba (1 at 3.27, 1 at 3.28 and 1 at 3.31 Å). S5 has 1 P at 2.01 Å and 2 Ba at 3.25 and 3.39 Å. S7 and S8 have 1 P at 2.02 to 2.08 Å, 1 Ho at 2.76 to 2.82 Å and 2 Ba at 3.23 to 3.51 Å. The shortest Ba–P distance is 3.83 Å.", "Formation energy: −1.395 eV per atom, from bcc Ba (space group Im-3m), hcp Ho (space group P6_3/mmc; taken without spin, though weak 5d moments would lower it by about 20 meV per atom), black P (space group Cmce; measured enthalpies usually start from red P or else from white P, which lies higher) and orthorhombic S₈ (space group Fddd).", "Magnetism: no moments survive from a start with parallel spins. Ho's 4f moment is left out, since its 4f electrons are held in the core.", "Band gap (r²SCAN+rVV10): 2.68 eV, indirect, from Γ to a point near k = (0.02, 0.26, 0.26). At their nearest, the two edges' k-points lie 0.21 Å⁻¹ apart. The least direct gap is 2.69 eV, at a point near k = (0, 0, 0.17). Here k is in the reciprocal axes of the conventional cell."]}, "run_times": {"this_calculation": ["The learned potential PET-OMat, first guess at the structure, which DFT may not use (100 atoms): 23 s on 4 vCPUs (AMD EPYC).", "Our DFT code, r²SCAN+rVV10 single point, 2 runs (100 atoms): 43 s (18 k-points) and 2.2 min (4 k-points, spin-polarised) on 16 vCPUs.", "Our DFT code, r²SCAN+rVV10 relaxation (100 atoms, 4 k-points, 8 steps): 2.4 min on 16 vCPUs (AMD EPYC).", "Our DFT code, r²SCAN+rVV10 single point with band energies, 3 runs (100 atoms, 4 k-points): from 99 s (bands at 36 k-points) to 2.9 min (bands at 17 k-points) on 16 vCPUs, summing to 7.0 min.", "Together these used 3.3 vCPU-hours."]}}